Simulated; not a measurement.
{"formula": "MoFe4Ni", "space_group": "F-43m", "property": "band gap", "method": {"name": "HSE06, without phonons or spin–orbit coupling", "program": "dft", "known_error": "In our tests HSE06 closed several narrow gaps, of up to 0.3 eV, and an optical one of 0.75 eV. A zero can also be false where the real crystal has a lower symmetry."}, "notes": ["The remaining notes are on the crystal's structure and ground state.", "r²SCAN puts the magnetic metals Cr, Fe and Co too low in energy beside many of their compounds, so one that has been made can seem unstable, most of all where that element is among its competing phases.", "r²SCAN can give a metal moments that are too large, or that the real one lacks, and can choose the wrong order."], "values": {"band_gap_eV": 0.0}, "structure": {"cell": {"a": 6.616}, "sites": [["Mo", "4a", 0, 0, 0], ["Fe", "16e", 0.625, 0.625, 0.625], ["Ni", "4c", 0.25, 0.25, 0.25]], "relaxed_in": "r²SCAN", "starting_structure": "a calculated one from the Alexandria database"}, "ground_state": {"method": "r²SCAN", "program": "dft", "energy_above_hull_meV_per_atom": 235, "band_gap_eV": 0.0, "magnetic_order": "ferrimagnetic"}, "notes_on_the_results": {"notes": ["Neither spin has a gap at the Fermi level in HSE06."]}, "run_times": {"this_property": ["HSE06 single point with band energies (6 atoms, 6×6×6 k-mesh, bands at 7 k-points, spin-polarised): 48 s on 16 vCPUs (AMD EPYC).", "HSE06 single point (6 atoms, 6×6×6 k-mesh, spin-polarised): 22 s on 16 vCPUs (AMD EPYC).", "Together these used 19 vCPU-minutes."]}}